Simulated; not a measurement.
{"formula": "Gd2V2O7", "space_group": "P-1", "property": "dielectric response", "method": {"name": "r²SCAN+U (U = 1 eV on V) finite displacements for the vibrations and the Born charges, by forces and Berry phases, and HSE06 perturbation theory for the electronic permittivity, at 0 K, in its magnetic order and averaged over that order's domains", "program": "dft", "known_error": "In our tests of this method on magnetic insulators in which HSE06 gave a value, most of them with a U, the electronic permittivity was typically 5% from the measured one (12 crystals, whose mean errors reached 10%), and the static one typically 7% (15, many measured at room temperature, whose mean errors reached 21%)."}, "notes": ["Perturbation theory here doesn't take r²SCAN with spin, so the electronic permittivity is HSE06's, on the same structure.", "The indices and the reflectance, at normal incidence, hold well below the gap and above the vibrations, and the polarisability is by Clausius and Mossotti's relation. A single permittivity is a mean over directions, and the single index and the reflectance follow from the mean electronic permittivity. The principal indices are listed lowest first, and the birefringence is their spread.", "Tensors have x along a and y in the plane of a and b, and a Born tensor is that of the atom at its site's listed position, with a row for each direction of the field. An element's sites are numbered in the structure's order.", "The listed frequencies are harmonic, at Γ and transverse, with each degenerate set given once, and a negative one is imaginary. Stability away from Γ wasn't calculated.", "The remaining notes are on the crystal's structure and ground state.", "In our tests on oxides, the gap in r²SCAN with a U missed measured ones by 0.5 eV on average, and was about as often too wide as too narrow.", "r²SCAN+U can choose the wrong magnetic order, or give one to a crystal that really has none."], "caution": "Some of these results are doubtful; see the notes after them.", "structure": {"cell": {"a": 6.733, "b": 6.869, "c": 6.933, "alpha": 87.02, "beta": 63.43, "gamma": 85.34}, "sites": [["Gd", "2i", 0.2224, 0.4093, 0.2227], ["Gd", "2i", 0.2437, 0.8452, 0.828], ["V", "2i", 0.2242, 0.9274, 0.3469], ["V", "2i", 0.3111, 0.3368, 0.7076], ["O", "2i", 0.0195, 0.8854, 0.6382], ["O", "2i", 0.1408, 0.1819, 0.9313], ["O", "2i", 0.1528, 0.4633, 0.5912], ["O", "2i", 0.2327, 0.7594, 0.1743], ["O", "2i", 0.3791, 0.5154, 0.8524], ["O", "2i", 0.403, 0.1312, 0.236], ["O", "2i", 0.4451, 0.8099, 0.445]], "relaxed_in": "r²SCAN+U (U = 1 eV on V)", "starting_structure": "a calculated one from the Alexandria database"}, "values": {"static_permittivity": null, "electronic_permittivity": 4.28, "ionic_permittivity": null, "refractive_index": 2.07, "principal_refractive_indices": [2.032, 2.046, 2.13], "birefringence": 0.098, "reflectance_below_the_gap": 0.121, "electronic_polarisability_Å3_per_formula_unit": 17.8, "static_permittivity_tensor": null, "electronic_permittivity_tensor": [[4.34, -0.16, -0.1], [-0.16, 4.34, 0.07], [-0.1, 0.07, 4.17]], "born_charges_e": [{"site": "Gd1", "mean": 4.29, "tensor": [[3.85, -0.11, 0.05], [-0.53, 4.93, -0.15], [0.17, -0.12, 4.09]]}, {"site": "Gd2", "mean": 4.37, "tensor": [[4.7, -0.16, -0.15], [0.01, 3.94, 0.28], [-0.29, -0.09, 4.46]]}, {"site": "V1", "mean": 3.83, "tensor": [[4.0, 0, -0.23], [0.22, 4.19, 0.11], [-0.44, 0.5, 3.3]]}, {"site": "V2", "mean": 3.95, "tensor": [[4.0, -0.82, -0.12], [-0.49, 3.74, 0.14], [0.27, 0, 4.1]]}, {"site": "O1", "mean": -2.28, "tensor": [[-2.72, 0.66, 0.33], [0.57, -1.75, 0.23], [0.4, 0.3, -2.38]]}, {"site": "O2", "mean": -2.38, "tensor": [[-1.93, -0.46, 0.91], [-0.48, -2.27, 0.44], [0.7, 0.51, -2.92]]}, {"site": "O3", "mean": -2.48, "tensor": [[-3.31, 1.15, -0.75], [1.25, -1.96, 0.29], [-0.98, 0.35, -2.19]]}, {"site": "O4", "mean": -2.21, "tensor": [[-1.41, -0.6, -0.69], [-0.56, -2.81, -0.91], [-0.72, -0.91, -2.41]]}, {"site": "O5", "mean": -2.45, "tensor": [[-1.88, -0.46, -0.4], [-0.63, -2.91, -0.45], [-0.37, -0.38, -2.58]]}, {"site": "O6", "mean": -2.48, "tensor": [[-2.86, -0.43, 0.52], [-0.42, -3.28, 0.74], [0.6, 0.52, -1.3]]}, {"site": "O7", "mean": -2.14, "tensor": [[-2.45, 1.22, 0.53], [1.06, -1.81, -0.72], [0.64, -0.68, -2.17]]}], "infrared_active_frequencies_cm-1": [-21, 101, 116, 151, 159, 164, 191, 205, 207, 217, 232, 242, 266, 281, 300, 315, 327, 364, 373, 388, 446, 484, 528, 606, 623, 675, 682, 752, 775, 862], "permittivity_that_each_adds": null, "other_optical_frequencies_cm-1": [49, 74, 102, 105, 113, 143, 153, 162, 179, 193, 211, 224, 233, 240, 263, 280, 291, 307, 333, 347, 374, 385, 409, 453, 483, 534, 603, 638, 674, 701, 758, 778, 879], "highest_polar_longitudinal_frequency_cm-1": 929}, "ground_state": {"method": "r²SCAN+U", "program": "dft", "energy_above_hull_meV_per_atom": 80, "magnetic_order": "ferrimagnetic", "kind_of_order_is_decided_in_this_method": false}, "notes_on_the_results": {"notes": ["The static permittivity is too unsure to count as a result. A vibration at Γ is imaginary, at 21i cm⁻¹, so in r²SCAN+U the crystal would distort, unless zero-point motion or heat holds it. The ions' response holds only at a minimum. Moving the atoms along the vibration at 21i cm⁻¹ would lower the space group to P1. From the electrons and the real vibrations alone, the static permittivity would be principal values of 13.9, 15.2 and 17.3, with a mean of 15.5. That leaves out a polar vibration that came out imaginary or at zero, so a real crystal's value may be far higher for a field along that vibration's dipole.", "The lowest optical vibration's kinetic energy is 71% Gd and 22% O, and the highest one's 80% O and 19% V.", "By site, the lowest vibration's kinetic energy is 43% Gd1, 28% Gd2 and 13% O2.", "Where the gap without exact exchange is narrow or closed, as it is here, HSE06's electronic permittivity can be far off.", "The structure's symmetry forbids piezoelectricity.", "For comparison, the crystal was relaxed again and calculated wholly in PBEsol, with a U of 2.4 eV on V. Its volume there is 1.5% smaller, and its space group is P1. Its gap on the k-mesh is then 1.06 eV. That gives a mean electronic permittivity of 5.39 and a static one of 17.7, with the lowest vibration at 41 cm⁻¹. That relaxation, and any run in PBEsol with phonons or Berry phases, count in this record's times, but not in its values.", "The remaining notes are on the crystal's structure and ground state.", "Another structure of this formula, one from the Materials Project in space group Fd-3m, lies 18 meV per atom below the crystal.", "The magnetic order is undecided, since the lowest states are too close to rank with confidence.", "The gap depends on the order: in r²SCAN+U and on the same k-points, another state, with opposed spins and no net moment, has a gap that is 0.12 eV wider."]}, "run_times": {"this_property": ["r²SCAN+U finite-difference Γ-point phonons with their ground state (22 atoms, 120 k-points, spin-polarised): 2.7 h on 16 vCPUs (Intel Xeon 6975P-C).", "r²SCAN+U finite-difference Γ-point phonons with their ground state (22 atoms, 336 k-points, spin-polarised): 42 min on one H100 GPU.", "r²SCAN+U single point with Berry-phase polarisation, 52 runs (22 atoms, 6×6×6 k-mesh, spin-polarised): 49 to 82 s each on one H100 GPU, summing to 44 min.", "r²SCAN+U single point with Berry-phase polarisation, 81 runs (22 atoms, 6×6×6 k-mesh, spin-polarised): 3.0 to 31 min each on 16 vCPUs, summing to 9.3 h.", "HSE06 single point (22 atoms, 36 k-points, spin-polarised): 16 min on 16 vCPUs (Intel Xeon).", "HSE06 DFPT permittivity and Born charges with their ground state, with its SCF unconverged (22 atoms, 36 k-points, spin-polarised): 3.0 min on 32 vCPUs (Intel Xeon).", "HSE06 DFPT permittivity and Born charges with their ground state (22 atoms, 36 k-points, spin-polarised): 56 min on 32 vCPUs (AMD EPYC).", "PBEsol+U single point, 5 runs (22 atoms, spin-polarised): from 31 s to 49 s (both of those: 36 k-points) on 4 vCPUs, summing to 3.2 min.", "PBEsol+U single point, 2 runs (22 atoms, spin-polarised): 10 s (3×3×3 k-mesh, light settings) and 50 s (180 k-points) on 16 vCPUs.", "PBEsol+U search for the lowest filling of the orbitals, 3 runs (22 atoms, 12 k-points, spin-polarised, light settings): 1.7 to 6.0 min each on 4 vCPUs, summing to 11 min.", "PBEsol+U relaxation (22 atoms, 36 k-points, spin-polarised, 11 steps): 8 s on one H100 GPU.", "PBEsol+U relaxation (22 atoms, 36 k-points, spin-polarised, 5 steps): 17 s on 16 vCPUs (AMD EPYC).", "PBEsol+U single point with band energies, 2 runs (22 atoms, 180 k-points, spin-polarised): 5 s (bands at 22 k-points) and 6 s (bands at 124 k-points) on one H100 GPU.", "PBEsol+U DFPT Γ-point phonons, permittivity and Born charges with their ground state (22 atoms, 120 k-points, 288-point k-mesh for the field's response in a reduced basis, spin-polarised): 40 min on one H100 GPU.", "Together these used 229 vCPU-hours and 2.1 h of an H100."]}}